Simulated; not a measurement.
{"formula": "Sc2RhAu6", "space_group": "C2/m", "property": "orbital make-up of the electronic states", "method": {"name": "r²SCAN, with Löwdin's projections of the states", "program": "our DFT code", "known_error": "In our tests on 61 crystals, our DFT code and VASP agreed within 0.05 eV on a centre and 1 point on a share nine times in ten, but another choice of orbitals often changes a share by 10 to 60% of itself, and typically moves a centre by 0.1 eV, or by 0.3 for an early metal's d and 0.7 for a metal's p."}, "notes": ["Our DFT code projects the states on free atoms' orbitals, made orthogonal by Löwdin's method, and our own script averages over energy, so counts and shares are approximate.", "A shell's centre is the mean energy of the middle 80% of its filled states, over all its element's atoms, and its marks are the means around their 10% and 90% points. Its count includes its share of the bonds, so a formally empty shell has one too.", "Energies are from the Fermi level, and states are counted down to −12 eV, or −17 for Sc 3d. A shell may have gaps between its marks, so its centre is a mean and needn't be a level. Weight in a distant band can pull a mark far out, and the centre too.", "Densities of states are of both spins, and are converged to about 5%, except beside narrow peaks and in dips. Those at the Fermi level are averaged over about 0.1 eV, so beside a steep edge they take in its tail.", "The d shell of Sc is wide enough to take in part of the neighbours' states, so its weight in the filled states and at the Fermi level can be too high.", "These states are calculated without spin–orbit coupling, which would split Au 5d."], "caution": "Some of these results are doubtful; see the notes after them.", "values": {"filled_shells": {"Sc 3d": {"electrons_per_atom": 1.9, "centre_eV": -3.0, "lower_mark_eV": -6.2, "upper_mark_eV": -0.4}, "Rh 4d": {"electrons_per_atom": 8.5, "centre_eV": -2.31, "lower_mark_eV": -4.9, "upper_mark_eV": -1.1}, "Au 5d": {"electrons_per_atom": 9.7, "centre_eV": -4.81, "lower_mark_eV": -6.4, "upper_mark_eV": -2.9}}, "states_at_the_fermi_level_per_eV_per_atom": 0.32, "mean_states_per_eV_per_atom_in_ranges_from_the_fermi_level": {"−1.5 to 0 eV": 0.43, "−0.3 to 0 eV": 0.33, "0 to 0.3 eV": 0.33, "0 to 1.5 eV": 0.45}, "shares_at_the_fermi_level_percent": {"Sc 3d": 33, "Rh 4d": 13, "Au 5d": 12, "the rest": 42}, "states_at_the_fermi_level_per_eV_per_atom_of_its_element": {"Sc 3d": 0.48, "Rh 4d": 0.37, "Au 5d": 0.058}}, "structure": {"cell": {"a": 12.934, "b": 3.881, "c": 6.68, "beta": 110.86}, "sites": [["Sc", "4i", 0.4439, 0, 0.6958], ["Rh", "2a", 0, 0, 0], ["Au", "4i", 0.1031, 0, 0.664], ["Au", "4i", 0.2235, 0, 0.3365], ["Au", "4i", 0.3349, 0, 0.9961]], "relaxed_in": "r²SCAN", "starting_structure": "a calculated one from the Alexandria database"}, "ground_state": {"method": "r²SCAN", "program": "our DFT code", "energy_above_hull_meV_per_atom": 45, "magnetic_order": "none"}, "notes_on_the_results": {"notes": ["Within 1.5 eV of the Fermi level the density of states, per eV and atom and averaged over about 0.1 eV, is highest (0.73) at −1.45 eV. Within 1.5 eV of the Fermi level it is lowest (0.32) at the Fermi level.", "The rest of the states lies in shells that aren't named, such as most elements' outer s, or in no orbital, as between the atoms. At the Fermi level it is so large that the named shells are a poor description. Most metals' empty p shells aren't projected on, so their neighbours' counts and shares take in part of that weight."]}, "run_times": {"this_property": ["Our DFT code, r²SCAN single point with density of states (9 atoms, 600 k-points, 3,564-point k-mesh for the density of states): 59 s on 16 vCPUs (AMD EPYC)."]}}